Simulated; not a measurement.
{"material": "amorphous Ta₀.₇Y₀.₃O₂.₂ on Ge", "family": "amorphous insulators on silicon, germanium and other cubic channels", "design": {"channel": "Ge", "host": "Ta", "guest": "Y", "share": 0.3, "nitrogen": 0}, "what": "band alignment of amorphous Ta₀.₇Y₀.₃O₂.₂ and Ge(001), as the mean of 10 stacks", "method": "A stack is periodic, with two abrupt interfaces on Ge(001), and has no native oxide, interlayer, hydrogen or fixed charge. The insulator has just enough extra anions to take the electrons of the faces' cut bonds. The insulator was melted and quenched between the faces by the learned potential PET-MAD, with every mass set to 25 u, under restraints that keep the channel whole, its back bonds free of anions, the anions apart and the film unpolarised. Then r²SCAN relaxed it for up to about eight steps at one k-point, with the channel's inner planes held, and lined up the two sides by the potentials at their atoms. The insulator's edges are medians over 6 cells of the glass alone, which PET-MAD quenched and r²SCAN relaxed. They are from PBE0 with 1/ε∞ of exact exchange, in one snapshot of PET-MAD's zero-point and 300 K vibrations. The channel's edges are HSE06's at r²SCAN's lattice, with the valence edge raised as spin–orbit coupling raises r²SCAN's. The code is our DFT code, but for the channel's lattice and spin–orbit shift and the glass's ε∞, which are VASP's. The optical permittivity is from r²SCAN in VASP.", "check_against_measurements": {"summary": "This method failed its check, against internal photoemission from one group on 12 channels and photoemission from seven groups on silicon. Between channels, a change in the insulator's conduction edge over the channel's valence edge was 0.68 eV off (root mean square), where 0.5 was allowed and predicting no change gives 0.70. A change of insulator was 0.69 eV off for electrons, against 0.64, and 0.87 for holes, against 0.92. Without silica, both were about twice as far off as predicting no change. Against internal photoemission, the conduction edges of insulators other than silica lay 0.5 eV too low on silicon, on average, and 0.5 eV too high on germanium. Barriers for holes were 0.7 eV too high on average, and Al₂O₃'s and HfO₂'s on silicon 0.9 to 2.3 eV too high. Nine of the alloy channels weren't compared, SiGe among them. The channel's gap, which the barrier for electrons subtracts, is unchecked, as are the density, the permittivity and the bonds.", "properties": {}}, "caveats": ["The potential feels no long-range field, and it sets where the ions near the interface end up, and so the interface's dipole. Melting eight pairs again in r²SCAN moved their mean barriers by up to 0.7 eV, and the standard errors leave that out.", "A stack has a gap if r²SCAN gives it over 0.3 eV at its one k-point. The others are averaged in, and the mean is unsound if they are the majority.", "By our own rule, a cell is partly crystallised if its cations' strongest Bragg peak is over half a perfect crystal's. Glassy ones have 0.15 to 0.4 of it, and some lie between.", "The hybrid's gaps of these glasses can miss those of real films by about 2 eV either way. Silica's is 9.9 eV against a measured 8.9 (Afanas'ev and Stesmans, 2000)."], "percent_of_stacks_with_a_gap": 100.0, "channel_gap_ev": 0.618, "values": {"electron_barrier_ev": 1.886, "hole_barrier_ev": 3.35, "insulator_gap_ev": 5.854, "density_g_cm3": 6.645, "optical_permittivity": 3.81}, "standard_errors_of_sampling": {"electron_barrier_ev": 0.109, "hole_barrier_ev": 0.103, "insulator_gap_ev": 0.102, "density_g_cm3": 0.096, "optical_permittivity": 0.057}, "standard_deviation_between_stacks_ev": 0.249, "with_the_glass_edges_from": {"r2scan": {"electron_barrier_ev": 1.211, "hole_barrier_ev": 2.306}, "hse06": {"electron_barrier_ev": 1.599, "hole_barrier_ev": 2.992}, "dielectric_dependent_pbe0_at_rest": {"electron_barrier_ev": 2.027, "hole_barrier_ev": 3.428}}, "partly_crystallised_but_counted_with_the_rest": {"stacks": "0 of 10", "cells_of_the_glass": "0 of 6"}, "definitions": "The barrier for holes is the channel's valence edge less the insulator's, and that for electrons is the insulator's conduction edge less the channel's. By our own rule, the glass's valence edge passes over one filled level for every 20 anions, which in oxides usually puts it 0.2 to 0.7 eV under the highest, and with nitrogen can put it further. Its conduction edge passes over up to as many empty levels that are spread over fewer than ten atoms.", "run_times": ["r²SCAN and HSE06 on the channel's crystal in our DFT code (8 atoms): 44 s on 16 vCPUs (Intel Xeon).", "melt, quench and vibrations of the glass with PET-MAD, 6 runs (96 atoms): 1,650 to 1,811 s each on 4 vCPUs (AMD EPYC).", "r²SCAN relaxation of the glass in our DFT code, 6 runs (96 atoms): 253 to 549 s each on 16 vCPUs (AMD EPYC, Intel Xeon).", "levels of the glass in our DFT code, once with HSE06 and twice with dielectric-dependent PBE0, 6 runs (96 atoms): 205 to 773 s each on 16 vCPUs (AMD EPYC, Intel Xeon).", "melt and quench of the insulator on the channel with PET-MAD, 10 runs (232 atoms): 1,030 to 1,178 s each on 16 vCPUs (AMD EPYC).", "r²SCAN relaxation of the stack in our DFT code, 10 runs (232 atoms): 278 to 1,105 s each on 16 vCPUs (AMD EPYC, Intel Xeon)."]}